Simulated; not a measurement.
{"formula": "C11H16ClNO3", "space_group": "P-1", "property": "band gap", "method": {"name": "HSE06, without phonons or spin–orbit coupling, but for the values that name the coupling", "program": "dft", "known_error": ""}, "notes": ["HSE06's band edges were sought on its k-mesh, at points where the ground state's bands lie at or near their edges, and where its own levels pointed to a narrower gap. So a place that symmetry doesn't fix is usually taken from those bands, and is only rough.", "Coordinates of k are in the reciprocal axes of the conventional cell."], "structure": {"cell": {"a": 6.645, "b": 9.149, "c": 10.164, "alpha": 103.77, "beta": 95.57, "gamma": 105.87}, "sites": [["C", "2i", 0.1219, 0.1618, 0.4073], ["C", "2i", 0.1764, 0.3846, 0.2973], ["C", "2i", 0.1813, 0.3342, 0.4146], ["C", "2i", 0.2111, 0.5866, 0.1638], ["C", "2i", 0.2277, 0.545, 0.2971], ["C", "2i", 0.2425, 0.4519, 0.5432], ["C", "2i", 0.2544, 0.4181, 0.6712], ["C", "2i", 0.2899, 0.661, 0.4219], ["C", "2i", 0.2961, 0.6136, 0.5442], ["C", "2i", 0.3165, 0.5375, 0.7926], ["C", "2i", 0.3665, 0.6935, 0.7876], ["H", "2i", 0.0128, 0.8726, 0.5405], ["H", "2i", 0.0771, 0.0896, 0.3005], ["H", "2i", 0.0845, 0.8795, 0.0488], ["H", "2i", 0.1232, 0.6721, 0.1657], ["H", "2i", 0.1297, 0.2969, 0.1977], ["H", "2i", 0.1305, 0.4806, 0.0801], ["H", "2i", 0.2137, 0.2964, 0.6756], ["H", "2i", 0.233, 1.0146, 0.0022], ["H", "2i", 0.253, 0.1312, 0.4562], ["H", "2i", 0.3276, 0.5111, 0.8907], ["H", "2i", 0.368, 0.6392, 0.1409], ["H", "2i", 0.3887, 0.8535, 0.3581], ["H", "2i", 0.3963, 0.8456, 0.6697], ["H", "2i", 0.4126, 0.7928, 0.8786], ["H", "2i", 0.3965, 0.0941, 0.7873], ["H", "2i", 0.3935, 0.9417, 0.174], ["O", "2i", 0.2314, 0.9223, 0.0357], ["O", "2i", 0.3403, 0.8178, 0.4386], ["O", "2i", 0.4992, 0.9514, 0.255], ["N", "2i", 0.355, 0.7266, 0.6673], ["Cl", "2i", 0.2286, 0.2064, 0.9197]], "relaxed_in": "r²SCAN+rVV10", "starting_structure": "a measured one from the Crystallography Open Database"}, "values": {"band_gap_eV": 3.01, "gap_type": "indirect", "valence_top_at": "zone-boundary point k = (0, 0.5, −0.5)", "conduction_bottom_at": "near k = (0.41, −0.37, 0.2)", "least_direct_gap_eV": 3.05, "least_direct_gap_at": "zone-boundary point k = (0, 0.5, −0.5)", "band_gap_with_spin_orbit_eV": 3.01}, "ground_state": {"method": "r²SCAN+rVV10", "program": "dft", "energy_above_hull_meV_per_atom": 119, "band_gap_eV": 2.26, "magnetic_order": "none"}, "notes_on_the_results": {"notes": ["Spin–orbit coupling doesn't change the gap in r²SCAN on this structure, and so is taken not to change HSE06's."]}, "run_times": {"this_property": ["HSE06 single point with band energies (64 atoms, 20 k-points, bands at 7 k-points): 60 s on 32 vCPUs (Intel Xeon).", "r²SCAN single point, 2 runs (64 atoms): 7 s (16 k-points) and 35 s (80 k-points) on 16 vCPUs (Intel Xeon).", "r²SCAN single point with band energies, 2 runs (64 atoms, 16 k-points): 26 s (bands at 30 k-points) and 29 s (bands at 85 k-points) on 16 vCPUs.", "r²SCAN+SOC single point with band energies (64 atoms, 16 k-points, with a search for the band edges over many further k-points): 39 s on 16 vCPUs (Intel Xeon).", "Together these used 68 vCPU-minutes.", "Of these, the runs added for a study of the band edges with spin–orbit coupling (methods run: r²SCAN, r²SCAN+SOC) used 36 vCPU-minutes.", "A calculation may also rest on runs that weren't added for it."]}}